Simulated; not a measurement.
{"material": "amorphous SiO₂/largely crystalline HfO₂ with an oxide layer of 50% Ba and 50% Tl", "family": "dipole layers between amorphous silica and largely crystalline hafnia", "design": {"dopant": "Tl", "codopant": "Ba", "share": 50}, "added_cations_1e14_per_cm2": {"Ba": 3.63, "Tl": 3.63}, "method": "Learned potentials made this structure. NEP89 quenched the two films, and PET-MAD relaxed them, and then, with every mass set to 25 u, melted the middle of the stack at 5000 K, held it at 3200 K for 4.5 ps, cooled it to 1400 K in 9 ps and then to 100 K, and relaxed it. r²SCAN at 500 eV (PAW, Γ point, dipole correction) then relaxed it for up to 12 steps, towards 0.12 eV/Å. Atoms tagged 0 stayed where the potentials put them, and those tagged 2 moved as one body. The undoped stacks' and crystalline oxides' values were calculated beforehand in the DFT code, with the same PAW files. A threshold shift is the vacuum step of a blank, which is the same stack with a layer of HfO₂, less this stack's.", "check_against_measurements": "This method missed its check: for six elements, differences between mean shifts were 0.32 V off, where 0.25 was allowed and predicting no change gives 0.44. That supports a large change's direction, and not its size. The other quantities are unchecked. No measured shift was compared for Ba. No measured shift was compared for Tl.", "limits": "There is no silicon channel, gate metal or fixed charge, and the layer was put at the interface by hand. The potentials have no explicit long-range electrostatics. PET-MAD's energies favour large dipoles more than r²SCAN's do, so it probably exaggerates differences between layers. The slab's free faces can set its gap. The melt's height is fixed by an assumed volume for each oxide, which the added thickness mostly repeats.", "note": "This is one small glass. Its step scatters from glass to glass by 0.6 to 1.2 V, depending on the layer, so only the mean of many is a prediction. A state's shares are as the DFT code divides it among the atoms, and another division would give other shares.", "zero_of_the_shifts": "The blank only adds HfO₂ to HfO₂, which should shift nothing, yet its vacuum step lies 0.26 ± 0.05 V from that of the stack with no layer, for an unknown cause. So the zero of these shifts is unsure by about that much, and those from the blank were mostly more negative than the measured ones.", "threshold_shift_of_all_cells_V": {"mean": -1.198, "standard_error": 0.087, "cells": 123, "mean_from_the_stack_with_no_layer": -0.944}, "r2SCAN": {"vacuum_step_hafnia_less_silica_eV": 0.698, "slab_gap_eV": 3.575, "highest_filled_state_shares": {"O": 0.95, "Si": 0.0, "Hf": 0.05, "Ba": 0.0, "Tl": 0.0}, "lowest_empty_state_shares": {"O": 0.62, "Si": 0.2, "Hf": 0.02, "Ba": 0.04, "Tl": 0.12}, "threshold_shift_V": -2.269, "largest_force_left_eV_per_angstrom": 0.119, "dopants": {"Ba": {"effective_coordination_number": 5.42, "oxygen_bond_angstrom": 2.697, "share_of_its_oxygens_on_Si": 0.57, "share_of_its_oxygens_on_Hf": 0.57}, "Tl": {"effective_coordination_number": 3.98, "oxygen_bond_angstrom": 2.675, "share_of_its_oxygens_on_Si": 0.47, "share_of_its_oxygens_on_Hf": 0.6}}, "Si_O_Si_bridges": 43, "oxygens_on_one_Si": 10, "O_O_bonds": 0}, "structure_from_the_learned_potentials": {"cell_angstrom": [10.5, 10.5, 29.0], "elements": "O Si Si O O Si Si O O Si O O O O O O Si Si O O O O O Si O O O O O Si O O Si Si Si O O O O O Si O Si O O Si O Si O O O O O O Si Si Si O Si O Si O O O O O Si Si Si O O O O O O O Hf O O Hf Hf O Hf O Hf O O Hf O O O Hf O O Hf O Hf O O Hf O O O O Hf O O O Hf Hf O O O Hf O Hf O Hf O O O Hf O Hf O Hf O O O Hf O O Hf O O Hf O Hf O O O Hf O O Ba Tl Ba O Tl O O O O Tl Ba Ba O Tl", "tags": "01110110100100100000110011110000010110001101001101000110001101001101100012212112121121211212222111121122221221122221211121122112121112212211212211111111111111", "positions_angstrom": [[3.617, 1.126, 7.155], [1.656, 0.329, 12.866], [9.336, 0.884, 11.607], [7.391, 0.722, 9.468], [2.63, 7.328, 5.328], [6.917, 6.144, 11.559], [3.822, 1.907, 11.166], [6.095, 4.151, 5.565], [7.302, 7.711, 11.992], [1.507, 3.139, 5.951], [9.418, 0.23, 5.782], [1.904, 8.089, 9.813], [2.141, 4.634, 5.712], [0.182, 6.115, 5.774], [6.294, 3.035, 9.913], [10.441, 2.784, 5.619], [6.279, 2.517, 5.756], [1.749, 6.162, 6.104], [7.219, 9.412, 6.634], [8.988, 1.961, 7.705], [5.295, 1.094, 11.16], [0.129, 0.925, 12.579], [2.459, 2.173, 5.054], [8.832, 9.543, 6.735], [6.557, 5.304, 12.842], [4.196, 8.609, 10.744], [9.687, 7.612, 10.935], [2.653, 6.875, 12.105], [9.32, 8.074, 6.338], [2.61, 7.685, 8.424], [4.846, 8.746, 6.095], [6.202, 2.205, 7.354], [6.778, 5.261, 6.556], [8.782, 8.388, 12.051], [9.443, 6.507, 6.71], [9.889, 1.198, 10.107], [7.953, 1.831, 11.748], [1.699, 2.822, 7.546], [9.465, 6.393, 8.342], [7.808, 2.2, 5.304], [1.062, 7.427, 16.455], [5.608, 6.392, 10.592], [3.26, 8.761, 5.872], [0.202, 5.282, 10.549], [5.09, 1.649, 5.039], [9.194, 1.832, 6.08], [3.021, 1.748, 9.7], [2.639, 8.25, 11.292], [9.324, 9.931, 8.233], [8.087, 5.636, 10.551], [3.969, 6.852, 8.738], [2.619, 8.9, 7.349], [6.53, 4.688, 8.056], [1.818, 9.339, 12.175], [6.737, 1.649, 10.625], [3.077, 2.262, 8.182], [6.088, 8.315, 7.001], [6.265, 6.781, 6.511], [9.529, 6.197, 10.012], [2.819, 1.146, 12.136], [3.602, 1.123, 5.524], [3.979, 3.407, 11.608], [8.343, 5.433, 6.211], [1.749, 6.509, 7.712], [8.628, 9.939, 11.674], [9.361, 8.328, 13.565], [5.746, 3.326, 8.432], [8.904, 0.848, 8.872], [5.046, 7.618, 9.74], [5.972, 8.356, 8.634], [3.092, 10.142, 5.021], [4.138, 3.494, 8.282], [2.014, 0.43, 14.409], [0.25, 7.89, 21.955], [0.299, 9.641, 23.91], [1.427, 7.532, 18.033], [1.665, 9.64, 22.435], [6.3, 0.715, 17.771], [3.464, 1.783, 16.788], [6.914, 2.633, 22.454], [6.041, 9.146, 16.655], [5.502, 0.888, 21.965], [0.102, 0.57, 19.74], [6.976, 2.637, 20.352], [9.506, 4.384, 23.546], [9.998, 7.101, 16.034], [8.358, 9.637, 23.975], [0.765, 4.334, 19.712], [6.617, 4.469, 17.956], [8.025, 4.383, 22.167], [9.292, 6.894, 19.15], [6.914, 6.134, 22.453], [3.1, 9.638, 23.97], [8.36, 6.137, 23.975], [1.665, 2.639, 22.432], [6.732, 9.715, 20.294], [7.754, 8.167, 19.311], [1.959, 3.845, 18.216], [7.392, 10.189, 15.364], [6.917, 9.635, 22.449], [1.506, 9.537, 20.321], [6.039, 7.963, 18.243], [5.544, 2.633, 23.926], [5.498, 4.382, 21.967], [1.664, 6.14, 22.435], [2.78, 7.89, 22.151], [1.46, 0.622, 18.126], [8.028, 7.885, 22.162], [9.504, 7.886, 23.545], [7.538, 4.463, 19.66], [7.028, 6.28, 20.319], [5.5, 7.879, 21.966], [8.358, 2.633, 23.979], [9.506, 0.886, 23.544], [5.544, 6.131, 23.926], [9.278, 9.087, 15.586], [0.248, 4.388, 21.954], [8.214, 1.051, 16.909], [9.814, 0.44, 15.878], [9.484, 9.387, 19.809], [0.301, 2.639, 23.911], [2.916, 2.021, 18.75], [9.427, 4.175, 19.211], [4.247, 4.387, 23.547], [5.543, 9.635, 23.916], [5.54, 3.022, 17.033], [1.481, 6.136, 20.329], [2.782, 0.887, 22.149], [6.123, 7.792, 15.278], [4.247, 7.886, 23.547], [4.776, 2.755, 18.922], [4.684, 4.158, 15.703], [5.814, 1.003, 19.768], [2.778, 4.392, 22.151], [0.3, 6.137, 23.912], [2.363, 0.031, 16.331], [0.253, 0.893, 21.953], [4.248, 0.886, 23.546], [9.19, 1.356, 18.62], [1.395, 2.434, 20.276], [8.031, 0.886, 22.159], [0.38, 7.833, 19.77], [3.101, 2.638, 23.962], [3.101, 6.14, 23.967], [4.393, 6.317, 14.344], [5.878, 9.755, 13.44], [3.927, 8.264, 19.654], [8.22, 9.039, 17.381], [2.099, 3.746, 15.765], [7.305, 2.615, 16.138], [3.955, 0.406, 19.552], [0.992, 9.004, 15.958], [2.022, 6.538, 15.518], [7.723, 5.654, 15.973], [2.591, 4.924, 10.229], [0.409, 6.21, 13.432], [3.998, 9.475, 16.542], [5.937, 3.044, 13.622]]}, "structure_after_r2SCAN": {"cell_angstrom": [10.5, 10.5, 29.0], "elements": "O Si Si O O Si Si O O Si O O O O O O Si Si O O O O O Si O O O O O Si O O Si Si Si O O O O O Si O Si O O Si O Si O O O O O O Si Si Si O Si O Si O O O O O Si Si Si O O O O O O O Hf O O Hf Hf O Hf O Hf O O Hf O O O Hf O O Hf O Hf O O Hf O O O O Hf O O O Hf Hf O O O Hf O Hf O Hf O O O Hf O Hf O Hf O O O Hf O O Hf O O Hf O Hf O O O Hf O O Ba Tl Ba O Tl O O O O Tl Ba Ba O Tl", "tags": "01110110100100100000110011110000010110001101001101000110001101001101100012212112121121211212222111121122221221122221211121122112121112212211212211111111111111", "positions_angstrom": [[3.617, 1.126, 7.155], [1.63, 0.243, 12.843], [9.35, 0.806, 11.586], [7.374, 0.697, 9.45], [2.63, 7.328, 5.328], [6.914, 6.048, 11.494], [3.79, 1.88, 11.192], [6.095, 4.151, 5.565], [7.304, 7.642, 11.837], [1.507, 3.139, 5.951], [9.418, 0.23, 5.782], [1.88, 8.058, 9.793], [2.141, 4.634, 5.712], [0.182, 6.115, 5.774], [6.296, 3.001, 9.904], [10.441, 2.784, 5.619], [6.279, 2.517, 5.756], [1.749, 6.162, 6.104], [7.219, 9.412, 6.634], [8.988, 1.961, 7.705], [5.264, 1.074, 11.142], [0.134, 0.917, 12.557], [2.459, 2.173, 5.054], [8.832, 9.543, 6.735], [6.597, 5.182, 12.757], [4.172, 8.546, 10.743], [9.718, 7.482, 10.858], [2.589, 6.787, 12.056], [9.32, 8.074, 6.338], [2.61, 7.685, 8.424], [4.846, 8.746, 6.095], [6.202, 2.205, 7.354], [6.778, 5.261, 6.556], [8.807, 8.256, 11.96], [9.443, 6.507, 6.71], [9.885, 1.186, 10.093], [7.955, 1.722, 11.73], [1.699, 2.822, 7.546], [9.465, 6.393, 8.342], [7.808, 2.2, 5.304], [0.956, 6.9, 16.293], [5.6, 6.318, 10.533], [3.26, 8.761, 5.872], [0.176, 5.114, 10.467], [5.09, 1.649, 5.039], [9.194, 1.832, 6.08], [3.021, 1.728, 9.694], [2.607, 8.18, 11.278], [9.324, 9.931, 8.233], [8.078, 5.53, 10.479], [3.969, 6.852, 8.738], [2.619, 8.9, 7.349], [6.53, 4.688, 8.056], [1.774, 9.303, 12.076], [6.716, 1.607, 10.625], [3.077, 2.262, 8.182], [6.088, 8.315, 7.001], [6.265, 6.781, 6.511], [9.527, 6.081, 9.972], [2.807, 1.106, 12.178], [3.602, 1.123, 5.524], [3.912, 3.39, 11.619], [8.343, 5.433, 6.211], [1.749, 6.509, 7.712], [8.739, 9.821, 11.617], [9.351, 8.039, 13.456], [5.746, 3.326, 8.432], [8.89, 0.844, 8.873], [5.053, 7.589, 9.741], [5.972, 8.356, 8.634], [3.092, 10.142, 5.021], [4.138, 3.494, 8.282], [1.919, 0.163, 14.39], [0.038, 7.22, 21.802], [0.086, 8.972, 23.756], [1.289, 6.998, 17.873], [1.452, 8.97, 22.282], [6.127, 0.13, 17.627], [3.327, 1.228, 16.699], [6.701, 1.963, 22.3], [5.914, 8.592, 16.535], [5.29, 0.218, 21.812], [-0.064, -0.092, 19.623], [6.783, 1.95, 20.206], [9.293, 3.714, 23.392], [9.889, 6.586, 15.854], [8.145, 8.968, 23.822], [0.525, 3.679, 19.564], [6.36, 3.865, 17.903], [7.812, 3.713, 22.013], [9.135, 6.284, 18.878], [6.701, 5.464, 22.3], [2.888, 8.968, 23.816], [8.147, 5.467, 23.822], [1.452, 1.969, 22.279], [6.511, 9.044, 20.132], [7.59, 7.518, 19.178], [1.755, 3.225, 18.087], [7.289, 9.656, 15.238], [6.704, 8.965, 22.295], [1.325, 8.87, 20.164], [5.91, 7.303, 18.037], [5.331, 1.963, 23.772], [5.285, 3.713, 21.814], [1.451, 5.47, 22.281], [2.567, 7.22, 21.998], [1.299, -0.001, 17.992], [7.816, 7.215, 22.008], [9.291, 7.216, 23.392], [7.322, 3.792, 19.58], [6.875, 5.646, 20.171], [5.287, 7.209, 21.813], [8.146, 1.963, 23.825], [9.293, 0.217, 23.39], [5.332, 5.462, 23.772], [9.169, 8.585, 15.497], [0.036, 3.719, 21.8], [8.07, 0.5, 16.832], [9.699, -0.075, 15.824], [9.294, 8.737, 19.703], [0.088, 1.969, 23.757], [2.723, 1.41, 18.658], [9.189, 3.564, 19.041], [4.034, 3.717, 23.394], [5.33, 8.966, 23.763], [5.342, 2.399, 16.957], [1.256, 5.472, 20.16], [2.569, 0.218, 21.996], [5.963, 7.319, 15.071], [4.034, 7.216, 23.394], [4.565, 2.129, 18.859], [4.558, 3.557, 15.59], [5.596, 0.333, 19.644], [2.565, 3.722, 21.998], [0.087, 5.467, 23.758], [2.244, -0.512, 16.241], [0.04, 0.223, 21.8], [4.036, 0.216, 23.392], [9.033, 0.745, 18.541], [1.184, 1.782, 20.132], [7.818, 0.216, 22.005], [0.198, 7.187, 19.617], [2.889, 1.969, 23.808], [2.888, 5.47, 23.813], [4.273, 5.773, 14.222], [5.705, 9.348, 13.431], [3.776, 7.533, 19.504], [8.062, 8.513, 17.265], [1.964, 3.165, 15.629], [7.137, 2.069, 16.057], [3.752, -0.261, 19.37], [0.919, 8.463, 15.746], [1.906, 5.994, 15.363], [7.554, 5.181, 16.092], [2.591, 4.893, 10.19], [0.303, 5.859, 13.314], [3.884, 8.923, 16.371], [6.138, 2.801, 13.686]]}, "run_times": ["melt and quench of 2 cells with the learned potential PET-MAD, 64 runs (158 atoms): 1,939 to 5,186 s each on 4 vCPUs (AMD EPYC, Intel Xeon).", "r²SCAN relaxation, 123 runs (158 atoms): 122 to 1,612 s each on 16 vCPUs (AMD EPYC, Intel Xeon).", "HSE06 single point, 4 runs (158 atoms): 371 to 1,193 s each on 16 vCPUs (AMD EPYC, Intel Xeon)."]}